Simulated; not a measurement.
{"formula": "OsP2", "space_group": "Pnnm", "property": "relaxed structure and ground state", "method": {"name": "PBEsol", "program": "VASP 6.6.1", "in_general": "The crystal is relaxed with density functional theory in VASP, a plane-wave PAW code, using PBEsol, a GGA functional, with spin. DFT starts from a learned potential's guess (PET-MAD or PET-OMat) where that lies near the starting structure, and from the starting structure too where the guess goes far. A few collinear magnetic orders are tried wherever a moment survives, and the relaxation keeps the starting symmetry unless such an order lowers it. All this is at 0 K, for perfectly ordered crystals, without zero-point energy, spin–orbit coupling, a Hubbard U or long-range dispersion forces. VASP gives the energies, forces and stresses, and our own optimiser moves the atoms and the cell, with the stress corrected for the finite cutoff."}, "values": {"volume_Å3_per_atom": 14.55, "density_g_per_cm3": 9.59, "formation_energy_eV_per_atom": -0.6, "band_gap_eV": 0.78, "least_direct_gap_eV": 1.11, "magnetic_order": "none"}, "structure": {"cell": {"a": 5.095, "b": 5.889, "c": 2.911}, "sites": [["Os", "2a", 0, 0, 0], ["P", "4g", 0.1624, 0.3716, 0]], "relaxed_in": "PBEsol", "starting_structure": "a measured one from the Crystallography Open Database", "before_relaxation": {"space_group": "Pnnm", "cell": {"a": 5.101, "b": 5.902, "c": 2.918}, "sites": [["Os", "2a", 0, 0, 0], ["P", "4g", 0.1634, 0.3723, 0]]}}, "measured": ["Measured at an unlisted temperature: a = 5.101 Å, b = 5.902 Å and c = 2.918 Å (Acta Chemica Scandinavica A 31, 253, 1977; COD 9009916). The relaxed volume is 0.6% smaller. In the measured cell, the relaxed fractional coordinates put every atom within 0.01 Å of its measured place."], "notes_on_the_results": {"notes": ["Relaxed OsP₂: space group Pnnm, 6 atoms in the primitive cell, 14.55 Å³ per atom, 9.59 g/cm³", "Neighbours: Os has 6 P (2 at 2.34 and 4 at 2.38 Å) and 2 Os at 2.91 Å [OsP₆ octahedron, angles 76 to 104°]. P has 1 P at 2.24 Å and 3 Os (1 at 2.34 and 2 at 2.38 Å).", "Formation energy: −0.600 eV per atom, from hcp Os (space group P6_3/mmc) and black P (space group Cmce; measured enthalpies start from red P or else from white P, which lies higher).", "Magnetism: no moments survive from a start with parallel spins.", "Band gap (PBEsol): 0.78 eV, indirect, from a point near k = (0, 0.37, 0.19) to a point near k = (0.01, 0.01, 0.17). The least direct gap is 1.11 eV, at a point near k = (0, 0.25, 0.2). Here k is in the reciprocal axes of the conventional cell."]}, "run_times": {"this_calculation": ["The learned potential PET-MAD, first guess at the structure, which DFT may not use (6 atoms): 11 s on 4 vCPUs (AMD EPYC).", "VASP, PBEsol single point, 3 runs (6 atoms): from 16 s (256 k-points) to 19 s (224 k-points) on 16 vCPUs, summing to 53 s.", "The learned potential PET-OMat, finite-difference Hessian to precondition DFT's relaxation (6 atoms): 10 s on 4 vCPUs (AMD EPYC).", "VASP, PBEsol relaxation (6 atoms, 108 k-points, 5 steps): 54 s on 16 vCPUs (AMD EPYC).", "VASP, PBEsol single point with band energies (6 atoms, 224 k-points, bands at 342 k-points): 40 s on 16 vCPUs (AMD EPYC).", "Together these used 41 vCPU-minutes."]}}